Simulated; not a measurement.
{"formula": "HgC2NH2I2", "space_group": "P-1", "property": "electric field gradients and quadrupole couplings", "method": {"name": "r²SCAN+rVV10", "program": "dft", "known_error": "These runs use's own PAW data, which differ from the ground state's."}, "notes": ["The gradients are for atoms at rest. Vzz is the tensor's principal value of largest size. A coupling is the size of eQVzz/h, for the isotope's tabulated quadrupole moment Q (Stone, IAEA, INDC(NDS)-0833, 2021). A site's number counts its element's sites in the structure's order.", "Spin–orbit coupling is left out, which can move the gradients at and beside Hg and I. In our tests it moved some heavy elements' by next to nothing, and Bi's in Bi₂Se₃ by over half.", "We haven't compared a gradient at Hg with measurement, so the known error doesn't cover it.", "Our tests had no ²H, and no ¹⁴N in a molecule. Where water or a CH₃, NH₃ or NH₄ group turns, a measured coupling is an average, and can be far smaller.", "The remaining notes are on the crystal's structure and ground state.", "In a crystal of molecules, the gap in r²SCAN+rVV10 was typically 35 to 45% narrower than by G₀W₀ in our tests.", "With spin–orbit coupling a gap in r²SCAN+rVV10 is usually too narrow, so it needn't be nearer the real one than the gap without."], "values": {"sites": {"Hg": {"Vzz_1e21_V_per_m2": -42.7, "asymmetry": 0.68, "Vzz_axis": "towards a neighbouring I", "isotope": "201Hg", "quadrupole_coupling_size_MHz": 399, "highest_NQR_line_MHz": 215}, "C1": {"Vzz_1e21_V_per_m2": 3.39, "asymmetry": 0.61}, "C2": {"Vzz_1e21_V_per_m2": 3.42, "asymmetry": 0.62}, "N": {"Vzz_1e21_V_per_m2": -8.34, "asymmetry": 0.49, "isotope": "14N", "quadrupole_coupling_size_MHz": 4.12, "highest_NQR_line_MHz": 3.6}, "H1": {"Vzz_1e21_V_per_m2": 2.66, "asymmetry": 0.08, "isotope": "2H", "quadrupole_coupling_size_MHz": 0.184, "highest_NQR_line_MHz": 0.142}, "H2": {"Vzz_1e21_V_per_m2": 2.65, "asymmetry": 0.08, "isotope": "2H", "quadrupole_coupling_size_MHz": 0.183, "highest_NQR_line_MHz": 0.141}, "I1": {"Vzz_1e21_V_per_m2": 61.9, "asymmetry": 0.35, "isotope": "127I", "quadrupole_coupling_size_MHz": 1030, "highest_NQR_line_MHz": 302}, "I2": {"Vzz_1e21_V_per_m2": 72.4, "asymmetry": 0.03, "isotope": "127I", "quadrupole_coupling_size_MHz": 1204, "highest_NQR_line_MHz": 361}}}, "structure": {"cell": {"a": 6.975, "b": 6.984, "c": 8.396, "alpha": 95.87, "beta": 110.03, "gamma": 112.63}, "sites": [["Hg", "2i", 0.1018, 0.2795, 0.3937], ["C", "2i", 0.3254, 0.8356, 0.006], ["C", "2i", 0.4619, 0.0635, 0.8521], ["N", "2i", 0.289, 0.9, 0.8595], ["H", "2i", 0.1832, 0.702, 0.0107], ["H", "2i", 0.4316, 0.1145, 0.7319], ["I", "2i", 0.0528, 0.7614, 0.3551], ["I", "2i", 0.3479, 0.3647, 0.2072]], "relaxed_in": "r²SCAN+rVV10", "starting_structure": "a measured one from the Crystallography Open Database"}, "ground_state": {"method": "r²SCAN+rVV10", "program": "dft", "energy_above_hull_meV_per_atom": 188, "magnetic_order": "none"}, "run_times": {"this_property": ["r²SCAN+rVV10 single point with electric field gradients (16 atoms, 144 k-points): 86 s on 4 vCPUs (Intel Xeon)."]}}